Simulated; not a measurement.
{"formula": "MgTaCo2", "space_group": "Fm-3m", "property": "Bader charges", "method": {"name": "r²SCAN, with Bader's analysis of the density", "program": "our DFT code", "known_error": "In our tests on over 100 crystals, our DFT code's and VASP's mean charges of an element differed by 0.01 e in the median, and by about 0.3 e at most, in perchlorates, where our DFT code's match a calculation with all the electrons."}, "notes": ["A Bader charge is not an oxidation state: in a salt it's usually smaller, and in an alloy it also counts how the atoms share the space.", "Our own script averages the atoms' charges, and gives any maximum of the density on a bond between two like atoms of a non-metal or metalloid to those atoms.", "Electrons between the atoms, as in an electride, count as an atom's unless the density has a maximum there.", "The values leave out spin–orbit coupling.", "The remaining notes are on the crystal's structure and ground state.", "r²SCAN puts the magnetic metals Cr, Fe and Co too low in energy beside many of their compounds, so one that has been made can seem unstable, most of all where that element is among its competing phases.", "r²SCAN can give a metal moments that are too large, or that the real one lacks, and can choose the wrong order."], "caution": "The crystal's structure or ground state is in some doubt; see the notes after the results.", "values": {"mean_charges_e": {"Mg": 1.58, "Ta": 0.76, "Co": -1.17}, "mean_basin_volumes_Å3": {"Mg": 4.9, "Ta": 16.1, "Co": 17.0}}, "structure": {"cell": {"a": 6.036}, "sites": [["Mg", "4a", 0, 0, 0], ["Ta", "4b", 0.5, 0.5, 0.5], ["Co", "8c", 0.25, 0.25, 0.25]], "relaxed_in": "r²SCAN", "starting_structure": "a calculated one from the Alexandria database"}, "ground_state": {"method": "r²SCAN", "program": "our DFT code", "energy_above_hull_meV_per_atom": 13, "magnetic_order": "antiferromagnetic"}, "notes_on_the_results": {"notes": ["The remaining notes are on the crystal's structure and ground state.", "In its magnetic order, a distortion strains the crystal by up to 2.1%, which is averaged out in the structure that is given."]}, "run_times": {"this_property": ["Our DFT code, r²SCAN single point with Bader charges (8 atoms, 768 k-points, spin-polarised): 1.9 min on 4 vCPUs (Intel Xeon)."]}}